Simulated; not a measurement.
{"formula": "AgZn2In2", "space_group": "C2/c", "property": "electric field gradients and quadrupole couplings", "method": {"name": "r²SCAN", "program": "dft", "known_error": "In our tests on 74 crystals, 83 quadrupole couplings of various elements lay typically 10% from the measured ones, and within 25% four times in five, though small ones can be far off."}, "notes": ["The gradients are for atoms at rest. Vzz is the tensor's principal value of largest size. A coupling is the size of eQVzz/h, for the isotope's tabulated quadrupole moment Q (Stone, IAEA, INDC(NDS)-0833, 2021).", "Spin–orbit coupling is left out, which can move the gradients at and beside In. In our tests it moved some heavy elements' by next to nothing, and Bi's in Bi₂Se₃ by over half."], "caution": "Some of these results are doubtful; see the notes after them.", "values": {"sites": {"Ag": {"Vzz_1e21_V_per_m2": 6.76, "asymmetry": 0.92}, "Zn": {"Vzz_1e21_V_per_m2": -2.0, "asymmetry": 0.73, "isotope": "67Zn", "quadrupole_coupling_size_MHz": 5.91, "highest_NQR_line_MHz": 1.63}, "In": {"Vzz_1e21_V_per_m2": 4.21, "asymmetry": 0.57, "Vzz_axis": "at 85° to its shortest bond (to Zn)", "isotope": "115In", "quadrupole_coupling_size_MHz": 78.6, "highest_NQR_line_MHz": 12.7}}}, "structure": {"cell": {"a": 10.929, "b": 6.773, "c": 5.669, "beta": 105.66}, "sites": [["Ag", "4e", 0, 0.002, 0.25], ["Zn", "8f", 0.1497, 0.2552, 0.0751], ["In", "8f", 0.1231, 0.3341, 0.5624]], "relaxed_in": "r²SCAN", "starting_structure": "a calculated one from the Alexandria database"}, "ground_state": {"method": "r²SCAN", "program": "dft", "energy_above_hull_meV_per_atom": 76, "magnetic_order": "none"}, "notes_on_the_results": {"notes": ["At In, a coarser mesh of k-points changes the gradient by 6%.", "By Löwdin's projections, In's p orbital along the axis of Vzz holds 0.75 electrons, and the two across it 0.88 each on average. These counts move charge from anions to cations, so they compare only between sites with like neighbours, and to about 0.03 electron. In our tests an imbalance of under 0.2 electron followed the gradient poorly.", "At Ag and Zn, a coarser mesh of k-points may change the gradient by up to a quarter, or by 0.04 × 10²¹ V/m² where it is small.", "Where the asymmetry is near 1, Vzz's sign and axis say little."]}, "run_times": {"this_property": ["r²SCAN single point with electric field gradients, 2 runs (10 atoms): 28 s (924 k-points) and 48 s (2,016 k-points) on 16 vCPUs (AMD EPYC).", "r²SCAN single point (10 atoms, 448 k-points): 14 s on 16 vCPUs (AMD EPYC).", "Together these used 24 vCPU-minutes."]}}